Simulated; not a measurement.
{"formula": "La2O(CN2)2", "space_group": "C2/c", "property": "Seebeck coefficient against doping and temperature", "of": {"carriers": "holes"}, "method": {"name": "Boltzmann equation at a constant relaxation time, on r²SCAN's bands with spin–orbit coupling", "program": "The DFT code and BoltzTraP2 26.3.1"}, "notes": ["BoltzTraP2 interpolated the bands from 290 k-points that symmetry leaves distinct, and misses further points near the edges by about 2 meV.", "Each mass is that of one parabolic band with as many holes and the same conductivity or Seebeck coefficient.", "The values without an axis are for grains of all orientations side by side. In so low a symmetry the axes are the conductivity's principal ones, which are found anew at each doping and temperature.", "While one sign of carrier conducts, the coefficient depends on how the relaxation time changes with energy, and not on its length. The second set of values has scattering in proportion to the density of states, which in doped crystals missed measurements by more, nearly always falling short, and sometimes had the wrong sign.", "Doping only moves the Fermi level in the static crystal's bands, which is crude at 10²¹ per cm³. Phonon drag and polarons are left out, and whether the crystal can be so doped or so heated isn't calculated.", "The remaining notes are on the crystal's structure and ground state.", "The gap in r²SCAN is typically 20 to 30% too narrow, by our tests."], "caution": "Some of these results are doubtful; see the notes after them.", "structure": {"cell": {"a": 13.54, "b": 6.262, "c": 6.108, "beta": 104.76}, "sites": [["La", "8f", 0.1006, 0.2146, 0.0754], ["C", "8f", 0.1526, 0.2736, 0.6116], ["O", "4e", 0, 0.9741, 0.25], ["N", "8f", 0.0922, 0.3823, 0.4705], ["N", "8f", 0.2084, 0.1582, 0.7523]], "relaxed_in": "r²SCAN", "starting_structure": "a measured one from the Crystallography Open Database"}, "values": {"net_doping_per_cm3": [1e+18, 1e+19, 1e+20, 1e+21], "seebeck_coefficient_microvolt_per_K": {"300 K": [689, 492, 297, 125], "600 K": [771, 573, 375, 182], "900 K": [807, 608, 410, 213]}, "seebeck_coefficient_with_scattering_by_density_of_states_microvolt_per_K": {"300 K": [620, 423, 234, 96], "600 K": [730, 532, 336, 156], "900 K": [776, 578, 380, 187]}, "seebeck_coefficient_by_axis_microvolt_per_K": {"best conducting": {"300 K": [686, 489, 294, 120], "600 K": [764, 566, 368, 174], "900 K": [796, 598, 399, 201]}, "second": {"300 K": [678, 480, 288, 133], "600 K": [782, 583, 386, 198], "900 K": [826, 628, 430, 234]}, "third": {"300 K": [717, 519, 322, 131], "600 K": [782, 584, 385, 189], "900 K": [815, 617, 418, 220]}}, "conductivity_over_relaxation_time_1e18_per_ohm_m_s": {"300 K": [0.013, 0.13, 1.3, 12], "600 K": [0.011, 0.11, 1.1, 11], "900 K": [0.01, 0.1, 0.99, 9.5]}, "conductivity_over_relaxation_time_by_axis_1e18_per_ohm_m_s": {"best conducting": {"300 K": [0.024, 0.24, 2.4, 21], "600 K": [0.02, 0.2, 2.0, 19], "900 K": [0.017, 0.17, 1.7, 16]}, "second": {"300 K": [0.0084, 0.084, 0.81, 6.9], "600 K": [0.0073, 0.073, 0.73, 7.1], "900 K": [0.007, 0.07, 0.7, 6.8]}, "third": {"300 K": [0.0062, 0.062, 0.63, 6.6], "600 K": [0.0062, 0.062, 0.62, 6.2], "900 K": [0.0058, 0.058, 0.58, 5.6]}}, "fermi_level_below_the_valence_band_top_eV": {"300 K": [-0.14, -0.08, -0.02, 0.07], "600 K": [-0.34, -0.22, -0.1, 0.04], "900 K": [-0.56, -0.38, -0.2, -0.01]}, "conductivity_mass_in_electron_masses": {"300 K": [2.2, 2.2, 2.2, 2.4], "600 K": [2.5, 2.5, 2.5, 2.6], "900 K": [2.8, 2.8, 2.8, 3.0]}, "seebeck_mass_in_electron_masses": {"300 K": [4.6, 4.6, 4.6, 4.7], "600 K": [4.3, 4.3, 4.3, 4.1], "900 K": [3.8, 3.8, 3.8, 3.6]}, "highest_power_factor_over_relaxation_time_1e10_W_per_m_K2_s": {"300 K": 18, "600 K": 35, "900 K": 43}, "doping_at_that_power_factor_per_cm3": {"300 K": 7e+20, "600 K": 1e+21, "900 K": 1e+21}, "seebeck_coefficient_at_that_power_factor_microvolt_per_K": {"300 K": 148, "600 K": 182, "900 K": 213}, "gap_of_these_bands_eV": 3.69}, "ground_state": {"method": "r²SCAN", "program": "dft", "energy_above_hull_meV_per_atom": 0, "magnetic_order": "none"}, "notes_on_the_results": {"notes": ["The bands have a gap of 3.69 eV, against a gap of 3.70 eV without spin–orbit coupling. r²SCAN puts empty f bands too low and filled ones too high, so these results would be unreliable if the narrow f bands of La lay near a band edge, which this calculation doesn't tell.", "Within 0.3 eV of their top, the valence bands have maxima at the zone-boundary point k = (0.5, 0.5, −0.5) (2 valleys) and at a point near k = (0, 0.5, 0.5) (2 valleys, 0.07 eV lower). Here k is in the reciprocal axes of the conventional cell. Valleys with a barrier of under 15 meV between them count as one.", "The highest power factor is sought among the dopings of 10¹⁷ to 10²¹ per cm³ that give the coefficient the carriers' own sign, and leave the Fermi level within 0.5 eV of the gap. At 600 and 900 K it is still rising at one of those limits."], "on_the_method": {"known_error": "In our only tests with gaps over 1 eV in r²SCAN, on three oxides and TiCoSb, whose gaps reach 2.2 eV, it fell short of all 14 measured coefficients, typically by a third."}}, "run_times": {"this_property": ["r²SCAN+SOC single point with band energies, 3 runs (18 atoms, 48 k-points): from 25 s (bands at 46 k-points) to 66 s (bands at 218 k-points) on 16 vCPUs (AMD EPYC), summing to 2.0 min.", "BoltzTraP2, band interpolation and Boltzmann transport (18 atoms, 26 bands, 290 irreducible k-points): 8 s on 4 vCPUs (Intel Xeon).", "BoltzTraP2, band interpolation and search for valleys (18 atoms, 26 bands, 290 irreducible k-points): 2 s on 4 vCPUs (Intel Xeon).", "Together these used 32 vCPU-minutes."]}}